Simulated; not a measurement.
{"formula": "Ba2Pd3As3", "space_group": "Immm", "property": "plasma frequency and Fermi velocity", "method": {"name": "r²SCAN", "program": "The DFT code and BoltzTraP2 26.3.1", "known_error": "In our tests on 28 metals, its plasma frequencies missed the measured ones by 13% in the median and were mostly too high, most of all in the magnets Fe and FeSn, at 1.7 and 2.6 times the measured."}, "notes": ["BoltzTraP2 interpolated the bands from 770 irreducible k-points. The sums over the Fermi surface are at 300 K, without spin–orbit coupling. The plasma frequency is Drude's, unscreened. All electrons are taken to have one mean free path λ, which isn't calculated. Correlations that make electrons heavier are left out."], "structure": {"cell": {"a": 4.465, "b": 4.518, "c": 36.175}, "sites": [["Ba", "4i", 0, 0, 0.1765], ["Ba", "4j", 0.5, 0, 0.0716], ["Pd", "2a", 0, 0, 0], ["Pd", "2c", 0.5, 0.5, 0], ["Pd", "4j", 0.5, 0, 0.2504], ["Pd", "4j", 0.5, 0, 0.391], ["As", "4i", 0, 0, 0.2849], ["As", "4i", 0, 0, 0.3579], ["As", "4j", 0.5, 0, 0.4615]], "relaxed_in": "r²SCAN", "starting_structure": "a calculated one, made by putting other elements into a structure from the Materials Project or the Crystallography Open Database and relaxing it with the learned potential PET-OMat"}, "values": {"plasma_frequency_eV": 3.16, "rms_fermi_velocity_1e5_m_per_s": 5.09, "resistivity_times_mean_free_path_1e-16_ohm_m2": 27.7, "lowest_plasma_frequency_eV": 2.54, "highest_plasma_frequency_eV": 3.61, "resistivity_times_mean_free_path_along_best_axis_1e-16_ohm_m2": 21.4, "resistivity_times_mean_free_path_along_worst_axis_1e-16_ohm_m2": 42.0}, "ground_state": {"method": "r²SCAN", "program": "dft", "energy_above_hull_meV_per_atom": 0, "magnetic_order": "none"}, "notes_on_the_results": {"notes": ["The plasma frequency is 3.61 eV along a, 3.24 along b and 2.54 along c, with a root mean square of 3.16. On their own k-mesh, these sums have 0.34 states per eV and atom at the Fermi level.", "The resistivity times λ is 21.4 × 10⁻¹⁶ Ω m² along a, 26.5 along b and 42.0 along c, with a harmonic mean of 27.7."]}, "run_times": {"this_property": ["r²SCAN single point with band energies, 7 runs (16 atoms, 144 k-points): from 17 s (bands at 57 k-points) to 89 s (bands at 770 k-points) on 16 vCPUs (AMD EPYC), summing to 5.3 min.", "BoltzTraP2, band interpolation and Boltzmann transport, 4 runs (16 atoms, 6 bands): from 3 s (57 irreducible k-points) to 5 s (770 irreducible k-points) on 4 vCPUs (Intel Xeon), summing to 15 s.", "Together these used 86 vCPU-minutes."]}}